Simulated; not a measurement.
{"formula": "Ca2AgSn2", "space_group": "C2/m", "property": "Mössbauer parameters", "of": {"nucleus": "119Sn"}, "method": {"name": "r²SCAN", "program": "dft", "known_error": "In our tests its isomer shifts missed 27 measured ones by 0.12 mm/s on average, and its splittings were typically a quarter off, and too large for tin(II)."}, "notes": ["The parameters are for atoms at rest. Velocities are for the γ ray of 23.87 keV. The splitting has the sign of eQVzz, for the excited level's tabulated quadrupole moment Q of −132 mb (Stone, IAEA, INDC(NDS)-0833, 2021). A site's number counts its element's sites in the structure's order.", "The isomer shift is against CaSnO₃ or SnO₂, from the density at the nucleus by a straight line that is fitted to the measured shifts of 27 sites. How well it ranks similar crystals hasn't been tested.", "Spin–orbit coupling is left out, which can move the gradients at and beside Sn. In our tests it moved some heavy elements' by next to nothing, and Bi's in Bi₂Se₃ by over half."], "structure": {"cell": {"a": 11.369, "b": 4.74, "c": 11.274, "beta": 117.15}, "sites": [["Ca", "4i", 0.016, 0, 0.3334], ["Ca", "4i", 0.1821, 0, 0.1056], ["Ag", "4i", 0.2785, 0, 0.6554], ["Sn", "4i", 0.358, 0, 0.434], ["Sn", "4i", 0.475, 0, 0.1161]], "relaxed_in": "r²SCAN", "starting_structure": "a calculated one from the Alexandria database"}, "values": {"sites": {"Sn1": {"isomer_shift_mm_per_s": 1.92, "quadrupole_splitting_mm_per_s": -1.09, "Vzz_1e21_V_per_m2": 12.8, "asymmetry": 0.4, "Vzz_axis": "at 70° to its shortest bond (to Ag)"}, "Sn2": {"isomer_shift_mm_per_s": 1.92, "quadrupole_splitting_mm_per_s": -1.06, "Vzz_1e21_V_per_m2": 12.7, "asymmetry": 0.25, "Vzz_axis": "along c (towards a neighbouring Sn)"}}, "mean_isomer_shift_mm_per_s": 1.92}, "ground_state": {"method": "r²SCAN", "program": "dft", "energy_above_hull_meV_per_atom": 10, "magnetic_order": "none"}, "notes_on_the_results": {"notes": ["By Löwdin's projections, Sn1's valence shell holds 1.47 s and 3.26 p electrons, of which the p orbital along the axis of Vzz holds 0.94 electrons, and the two across it 1.16 each on average; Sn2's valence shell holds 1.45 s and 3.37 p electrons, of which the p orbital along the axis of Vzz holds 0.92 electrons, and the two across it 1.22 each on average. These counts move charge from anions to cations, so they compare only between sites with like neighbours, and to about 0.03 electron. In our tests such counts followed large changes of a gradient, but not always those of about 10%. In a few test crystals an s electron was worth about +3.6 mm/s of shift, and a p electron −0.4."]}, "run_times": {"this_property": ["r²SCAN single point with electric field gradients, 2 runs (10 atoms): 21 s (810 k-points) and 45 s (1,512 k-points) on 16 vCPUs (AMD EPYC).", "r²SCAN single point (10 atoms, 450 k-points): 21 s on 16 vCPUs (AMD EPYC).", "Together these used 23 vCPU-minutes."]}}